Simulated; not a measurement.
{"formula": "Ce7Rh3", "space_group": "P6_3mc", "property": "electric field gradients and quadrupole couplings", "method": {"name": "r²SCAN", "program": "dft", "known_error": "In our tests on 74 crystals, none a known magnet or with a U, 83 quadrupole couplings lay typically 10% from the measured ones, but small ones can be far off, and in four salts with nearly degenerate d orbitals Fe's Mössbauer splittings were mostly 1.6 to 3 times too large."}, "notes": ["The gradients are for atoms at rest. Vzz is the tensor's principal value of largest size. A site's number counts its element's sites in the structure's order.", "Spin–orbit coupling is left out, which can move the gradients at and beside Ce. In our tests it moved some heavy elements' by next to nothing, and Bi's in Bi₂Se₃ by over half.", "The gradients are those of the magnetic state, whose order, uneven filling of the orbitals or slight distortion can give a site a gradient or an asymmetry that the structure's symmetry forbids. Where it makes a site's atoms differ, the largest is given.", "The remaining notes are on the crystal's structure and ground state.", "r²SCAN leaves the 4f electron of trivalent Ce at the Fermi level, which can make an insulator a metal. A partly filled 4f shell has several states in r²SCAN, and a calculation can end in one that is up to 0.1 eV per atom above the lowest.", "r²SCAN can give a metal moments that are too large, or that the real one lacks, and can choose the wrong order."], "caution": "Some of these results are doubtful; see the notes after them.", "structure": {"cell": {"a": 9.817, "c": 6.454}, "sites": [["Ce", "2b", "1/3", "2/3", 0], ["Ce", "6c", 0.1252, 0.8748, 0.242], ["Ce", "6c", 0.4637, 0.5363, 0.5252], ["Rh", "6c", 0.1866, 0.8134, 0.7651]], "relaxed_in": "r²SCAN", "starting_structure": "a calculated one from the Materials Project"}, "values": {"sites": {"Ce1": {"Vzz_1e21_V_per_m2": null}, "Ce2": {"Vzz_1e21_V_per_m2": null}, "Ce3": {"Vzz_1e21_V_per_m2": null}, "Rh": {"Vzz_1e21_V_per_m2": -12.4, "asymmetry": 0.87, "Vzz_axis": "at 80° to its shortest bond (to Ce)"}}}, "ground_state": {"method": "r²SCAN", "program": "dft", "energy_above_hull_meV_per_atom": 0, "magnetic_order": "ferromagnetic"}, "notes_on_the_results": {"notes": ["In 10²¹ V/m², Vzz comes out as +0.9 (asymmetry 0.00) at Ce1, −8.01 (asymmetry 0.50) at Ce2 and +6.32 (asymmetry 0.46) at Ce3. That isn't given as a value, since the f shell may be partly filled, and this calculation can't be relied on for which of its orbitals are filled.", "At Rh, a coarser mesh of k-points changes the gradient by 5%.", "By Löwdin's projections, Rh's d orbitals hold 8.33 electrons, and dxy + dx²−y² − (dxz + dyz)/2 − dz² is −0.04, with z along the axis of Vzz. These counts move charge from anions to cations, so they compare only between sites with like neighbours, and to about 0.03 electron. A positive imbalance makes Vzz more positive, but uneven p orbitals, which aren't counted, often outweigh it.", "Where the asymmetry is near 1, Vzz's sign and axis say little."]}, "run_times": {"this_property": ["r²SCAN single point with electric field gradients, with its SCF unconverged, 2 runs (20 atoms, 490 k-points, spin-polarised): 22 to 30 min each on 16 vCPUs (AMD EPYC).", "r²SCAN single point with electric field gradients (20 atoms, 490 k-points, spin-polarised): 36 min on 32 vCPUs (Intel Xeon).", "r²SCAN single point with electric field gradients (20 atoms, 200 k-points, spin-polarised): 24 min on 16 vCPUs (AMD EPYC).", "r²SCAN single point, with its SCF unconverged (20 atoms, 288 k-points, spin-polarised): 49 min on 16 vCPUs (AMD EPYC).", "r²SCAN single point (20 atoms, 288 k-points, spin-polarised): 34 min on 32 vCPUs (AMD EPYC).", "Together these used 71 vCPU-hours."]}}